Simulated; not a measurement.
{"formula": "BaBe2H6", "space_group": "C2/c", "property": "refractive index and optical absorption", "method": {"name": "r²SCAN by independent particles, moved to HSE06's gap, without excitons, local fields, phonons or spin–orbit coupling", "program": "dft", "known_error": "In our tests on 54 crystals with direct gaps over 1.2 eV, it missed the refractive index measured below the gap by 3% on average, while Abbe numbers were about a quarter too high, and absorption near the edge was often only half the measured."}, "notes": ["The onsets share the error of HSE06's gap. In our tests on 150 semiconductors to which it gave 1 to 4 eV, HSE06 missed the measured gap by 0.3 eV on average, and was up to about 1 eV too narrow in ionic ones.", "The remaining notes are on the crystal's structure and ground state.", "The gap in r²SCAN is typically 20 to 30% too narrow, by our tests."], "values": {"refractive_index_at_long_wavelengths": 1.89, "electronic_permittivity": 3.57, "refractive_index_at_589_nm": 1.94, "refractive_index_at_589_nm_by_polarisation": {"at 32° from a": 1.9, "along b": 1.94, "at 15° from c": 1.97}, "birefringence_at_long_wavelengths": 0.061, "birefringence_at_589_nm": 0.07, "abbe_number": 26, "onset_of_direct_absorption_at_1_per_μm_eV": 4.05, "onset_above_band_gap_eV": 0.47, "onset_of_direct_absorption_at_10_per_μm_eV": 5.47, "direct_absorption_at_589_nm_per_μm": 0, "efficiency_of_an_ideal_solar_cell_0.5_μm_thick_by_direct_absorption_percent": 0.1}, "structure": {"cell": {"a": 9.16, "b": 9.765, "c": 4.416, "beta": 107.1}, "sites": [["Ba", "4e", 0, 0.198, 0.25], ["Be", "8f", 0.2092, 0.444, 0.9158], ["H", "8f", 0.1319, 0.0448, 0.9417], ["H", "8f", 0.1372, 0.4488, 0.1751], ["H", "8f", 0.177, 0.3154, 0.761]], "relaxed_in": "r²SCAN", "starting_structure": "a calculated one from the Alexandria database"}, "ground_state": {"method": "r²SCAN", "program": "dft", "energy_above_hull_meV_per_atom": 46, "magnetic_order": "none"}, "notes_on_the_results": {"notes": ["Every transition is moved up by 0.61 eV, which makes the least direct gap 3.65 eV, as in HSE06. The band gap in HSE06 is 3.58 eV, and without phonons nothing is absorbed between the two.", "The transition across r²SCAN's least direct gap, at Γ, is forbidden or nearly so: its Kane energy 2|p|²/m is under 0.01 eV. The first transition at that point whose mean Kane energy is 1 eV or more lies 1.87 eV higher.", "Direct absorption that is under 1 per μm, but can still matter in a thick piece, begins at the least direct gap of 3.65 eV.", "Some polarisation reaches 1 per μm at 3.91 eV, and at 4.63 eV all of them do, a spread of 0.72 eV. The first polarisation lies at 25° from c and the last along b, 90° apart.", "Up to 11 eV, the mean ε₂, smoothed by 0.1 eV, has a peak of 5.3 at 7.1 eV."]}, "run_times": {"this_property": ["HSE06 single point with band energies (18 atoms, 75 k-points, bands at 3 k-points): 36 s on 16 vCPUs (Intel Xeon).", "r²SCAN single point with independent-particle optics (18 atoms, 90 k-points, 76 bands, k·p interpolation between the k-points): 20 s on 4 vCPUs (AMD EPYC).", "r²SCAN single point with independent-particle optics (18 atoms, 90 k-points, 1 k-point for the optics, 37 empty bands): 6 s on 4 vCPUs (AMD EPYC).", "Together these used 11 vCPU-minutes."]}}